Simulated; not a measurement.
{"property": "core-level binding energies and their shifts (XPS)", "surface": "amorphous InGaZnO₄ with 6.9 OH per nm²", "species": "ZrCp(NMe2)3 ((cyclopentadienyl)tris(dimethylamido)zirconium), after a reaction on the surface. It has become C11H24N3Zr (with H from the slab, bonded to the surface's Ga and O). Within the slab 1 O–H bond opened.", "structure_from": "r²SCAN+rVV10 in our DFT code relaxed it, after a search with a learned potential. That search was for the whole adsorbate and met this product on the way, so other products may lie lower, and the barrier to it wasn't calculated. In that functional it lies at -2.47 eV from the clean slab and the free adsorbate.", "series": ["Core levels of the products of the adsorption of compounds of Zr on amorphous InGaZnO₄ with 6.9 OH per nm², changing the ligands", "Core levels of the products of the adsorption of ZrCp(NMe2)3 on hydroxylated amorphous oxides, changing the oxide"], "slab": "The slab was cut from a glass that the learned potential PET-MAD-S 1.6 quenched from the melt, and that r²SCAN+rVV10 relaxed to zero stress. Its lower part is held, and carries three split water molecules. That potential placed the water, and annealed the slab, and r²SCAN+rVV10 then chose among several forms. Here its cell has 55 O, 12 Zn, 12 In, 12 Ga, 37 H, Zr, 11 C and 3 N in all, on 1.16 nm², which makes 0.86 of the added species per nm². This is one patch of 1.2 nm² of one glass, whose sites differ from each other and from other patches'. The clean face is metastable, as a rearranged form of a slab of 105 atoms lies about 0.4 eV lower in r²SCAN+rVV10.", "definition": "A binding energy is the energy that takes one electron out of that atom's core shell, with the other electrons relaxed and the nuclei held, as in the main line of an X-ray photoelectron spectrum (XPS). It counts from the clean face's vacuum level, with the substrate's own lines held where they are on the clean face, as spectra are aligned in practice. A measured spectrum counts from the sample's Fermi level, and so lies several eV lower, so it's the distances between the lines here, the substrate's included, that compare with one. A shift is this line less the other, so that a positive one is a higher binding energy. Its initial-state part is the change in the depth of the shell's Kohn–Sham level without a hole, and its final-state part is the rest, which is negative where the hole is better screened. Satellites, multiplets and vibrations are left out.", "method": "Plane-wave PAW DFT in VASP 6.6.1, in r²SCAN, HSE06 and PBEsol, all on that one structure, with a cutoff of 450 eV, real-space projectors, Gaussian smearing of 0.05 eV, the Γ point, and the Coulomb kernel cut off across the vacuum. The PAW files are O, Zn, In_d, Ga_d, H, Zr_sv, C and N_GW. Each energy is the difference of two self-consistent total energies, with and without the hole (ΔSCF). The hole is spherical and has no spin, and the rest of the core is frozen. The runs have no spin. The electron leaves the slab. Our own classical correction turns the thin slab, with a hole in every cell, into a thick solid with one hole. It treats the hole as a charge in a layered dielectric (after Komsa and Pasquarello, Phys. Rev. Lett. 110, 095505, 2013), whose permittivity is the slab's own answer to a field in r²SCAN. With a hole the bands' fillings are held, with few or no empty bands, so VASP's warnings of too few bands and of their order are expected. The energy is minimised until a step gains under 3 meV, or for at most 16 steps (twice, if those still gain over 30), in PBEsol from the ground state's orbitals, and then in each other functional from the last one's. That aims at the state which grows out of the ground state, though where the hole pulls an empty level down, electrons can drift into it. Charges are Bader's, from critic2, and count the hole's own. They're only a rough guide to a shift, since a hole makes its atom's basin swell, and the border between two atoms of one element moves easily. So a species' gain of Bader electrons overstates what the hole draws from the slab, most of all where its atom is bonded to the surface. A bond here is a distance within about 0.4 Å of the sum of two covalent radii.", "scale": "The calculation gives only differences, so each functional is made to match one measured line of each element, which no shift depends on: Zr 3d5/2 at 178.8 eV from the Fermi level in zirconium (as given by the X-Ray Data Booklet), with HSE06 made to match r²SCAN on ZrCl4 gas instead; N 1s at 405.52 eV in NH3 gas (as given by Jana and Herbert, 2023); C 1s at 290.84 eV in CH4 gas (as given by Wang and Chong, 2025); O 1s at 539.9 eV in H2O gas (as given by Ozaki et al., 2016); Ga 2p3/2 at 1116.4 eV from the Fermi level in gallium (as given by the X-Ray Data Booklet), with HSE06 made to match r²SCAN on GaMe3 gas instead; In 3d5/2 at 443.9 eV from the Fermi level in indium (as given by the X-Ray Data Booklet), with HSE06 made to match r²SCAN on InMe3 gas instead; Zn 2p3/2 at 1021.8 eV from the Fermi level in zinc (as given by the X-Ray Data Booklet), with HSE06 made to match r²SCAN on ZnMe2 gas instead. ", "known_errors": "Our lab check was on OH, water and small molecules on oxides, half of them on TiO₂. r²SCAN missed 14 measured shifts between two lines of one element in one sample by 0.30 eV on average, or 11% of their mean size (HSE06 by 0.31 eV and PBEsol by 0.29 eV), and by 1.1 at most, and had the right sign in 14 of the 14 of 0.2 eV or more. It missed 4 distances between lines of unlike elements by 0.34 eV on average, or 0.16% (HSE06 by 0.26 eV and PBEsol by 0.53 eV), and by 0.5 at most. That met our own marks. It had no case like this one, with such a species on this sort of substrate, so these values' errors may be larger. A transition metal's own line in a compound is less sure: r²SCAN missed 6 measured shifts of Ti, Cr, Fe and Co between gases by 0.45 eV on average, or 18% (HSE06 by 0.30 eV). The scale of Zr, Ga, In and Zn is set in a metallic crystal, and carries over to other materials less well. On such scales r²SCAN's binding energies of gases were off from measurements by -0.1 to +0.1 eV for Sn, -1.2 to -0.3 eV for Ti, -1.1 to -0.3 eV for Cr, +0.3 to +0.4 eV for Fe and +0.2 to +0.9 eV for Co (at most 0.3%), and no other element was tested. A distance between such a line and another element's has that error too, and shifts between like compounds should be surer. On the molecules by which we chose the PAW files, r²SCAN's shifts differed on average from those of all-electron PySCF, whose whole core relaxes, by 0.05 eV for Zr (2%; 4 molecules; 0.05 eV in the final-state part alone), 0.04 eV for N (1%; 8 molecules; 0.02 eV in the final-state part alone), 0.05 eV for C (1%; 10 molecules; 0.03 eV in the final-state part alone), 0.03 eV for O (2%; 8 molecules; 0.05 eV in the final-state part alone), 0.04 eV for Ga (2%; 4 molecules; 0.29 eV in the final-state part alone), 0.04 eV for In (2%; 3 molecules; 0.08 eV in the final-state part alone) and 0.14 eV for Zn (6%; 3 molecules; 0.29 eV in the final-state part alone). In tests on a few insulators and semiconductors, a line moved by 0.03 eV on average and 0.16 at most with the holes twice as far apart, at the same coverage (21 holes, in PBEsol); by 0.03 eV on average and 0.10 at most with a thicker slab (9 holes, in PBEsol); by 0.01 eV on average and 0.08 at most with a finer k-mesh (15 holes, in PBEsol); by 0.03 eV on average and 0.13 at most with a cutoff of 600 eV and exact projectors (9 holes, in r²SCAN). Between our thin slabs of one compound, the distance of the substrate's own lines from each other varies by up to about 0.4 eV (0.7 in SrTiO₃). No shift of a surface species from a free molecule was checked against measurements, and such a one also has the error of the face's vacuum level. The lines are for this coverage, and include the field of the species in the other cells. In three PBEsol tests outside metals, a quarter of the coverage moved a line by 0.14 to 0.37 eV, or 14 to 27% of the species' change to the vacuum level. A line also depends on its structure: bonds 0.02 Å shorter moved one molecule's Hf 4f by 0.22 eV.", "substrate": {"about": "Its own lines are of a hole on one atom near the clean slab's middle, which is only 5 Å under its outermost atoms, moved by their initial-state shifts to the mean of that element's atoms there.", "binding_energy_eV": {"In 3d5/2": {"r²SCAN": 448.97, "HSE06": 449.05, "PBEsol": 448.82}, "Ga 2p3/2": {"r²SCAN": 1121.72, "HSE06": 1121.84, "PBEsol": 1121.49}, "Zn 2p3/2": {"r²SCAN": 1025.85, "HSE06": 1025.97, "PBEsol": 1025.75}, "O 1s": {"r²SCAN": 534.55, "HSE06": 534.54, "PBEsol": 534.64}}, "standard_deviation_of_those_atoms'_levels_in_r²SCAN_eV": {"In": 0.35, "Ga": 0.36, "Zn": 0.21, "O": 0.43}, "electronic_permittivity_in_the_slab's_middle_in_r²SCAN": 4.0, "change_of_the_vacuum_level_from_the_clean_face's_in_r²SCAN_eV": -1.19}, "lines": [{"line": "Zr 3d5/2", "atom": "Zr1", "which_is": "Zr in C11H24N3Zr, bonded to 3 N and 5 C, and to O of the surface", "atoms_like_it_with_itself": 1, "bond_lengths_ang": {"N": [2.09, 2.33, 2.33], "C": [2.5, 2.5, 2.52, 2.52, 2.52], "surface O": [2.12]}, "height_over_the_clean_face's_outermost_heavy_atom_ang": 1.5, "binding_energy_eV": {"r²SCAN": 186.51, "HSE06": 186.5, "PBEsol": 186.15}, "shifts": [{"from": "free ZrCp(NMe2)3's Zr bonded to 3 N and 5 C", "eV": {"r²SCAN": 1.05, "HSE06": 1.1, "PBEsol": 0.96}, "initial-state_part_in_r²SCAN_eV": 1.88, "final-state_part_in_r²SCAN_eV": -0.83}], "in_r²SCAN": {"bader_charge_without_and_with_the_hole_e": [2.35, 2.23], "species'_gain_of_bader_electrons_with_the_hole": 0.21, "correction_for_the_hole's_images_already_included_eV": 3.22}}, {"line": "N 1s", "atom": "N2", "which_is": "N in C11H24N3Zr, bonded to 2 C and Zr, and to Ga of the surface", "atoms_like_it_with_itself": 1, "bond_lengths_ang": {"C": [1.47, 1.47], "Zr": [2.33], "surface Ga": [2.03]}, "height_over_the_clean_face's_outermost_heavy_atom_ang": 1.3, "binding_energy_eV": {"r²SCAN": 403.68, "HSE06": 403.82, "PBEsol": 403.79}, "shifts": [{"from": "free ZrCp(NMe2)3's N bonded to 2 C and Zr (the mean of 3 such atoms, at 402.79 eV in r²SCAN, which lie from 402.59 to 402.92)", "eV": {"r²SCAN": 0.89, "HSE06": 1.01, "PBEsol": 0.8}, "initial-state_part_in_r²SCAN_eV": 1.73, "final-state_part_in_r²SCAN_eV": -0.84}], "in_r²SCAN": {"bader_charge_without_and_with_the_hole_e": [-1.27, -1.2], "species'_gain_of_bader_electrons_with_the_hole": 0.22, "correction_for_the_hole's_images_already_included_eV": 3.15}}, {"line": "C 1s", "atom": "C3", "which_is": "C in C11H24N3Zr, bonded to H, 2 C and Zr", "atoms_like_it_with_itself": 5, "bond_lengths_ang": {"H": [1.08], "C": [1.41, 1.42], "Zr": [2.52]}, "height_over_the_clean_face's_outermost_heavy_atom_ang": 1.2, "binding_energy_eV": {"r²SCAN": 289.81, "HSE06": 289.97, "PBEsol": 289.8}, "shifts": [{"from": "free ZrCp(NMe2)3's C bonded to H, 2 C and Zr", "eV": {"r²SCAN": -0.03, "HSE06": 0.02, "PBEsol": -0.1}, "initial-state_part_in_r²SCAN_eV": 0.86, "final-state_part_in_r²SCAN_eV": -0.89}], "in_r²SCAN": {"bader_charge_without_and_with_the_hole_e": [-0.23, -1.29], "species'_gain_of_bader_electrons_with_the_hole": 0.12, "range_of_the_like_atoms'_initial-state_shifts_from_this_one_eV": [-0.06, 0.21], "correction_for_the_hole's_images_already_included_eV": 3.18}}, {"line": "N 1s", "atom": "N4", "which_is": "N in C11H24N3Zr, bonded to H, 2 C and Zr", "atoms_like_it_with_itself": 1, "bond_lengths_ang": {"H": [1.07], "C": [1.48, 1.48], "Zr": [2.33]}, "hydrogen_bonds": ["donated to O, 1.59 Å from the H"], "height_over_the_clean_face's_outermost_heavy_atom_ang": 0.9, "binding_energy_eV": {"r²SCAN": 404.6, "HSE06": 404.72, "PBEsol": 404.62}, "shifts": [{"from": "free ZrCp(NMe2)3's N bonded to 2 C and Zr (the mean of 3 such atoms, at 402.79 eV in r²SCAN, which lie from 402.59 to 402.92)", "eV": {"r²SCAN": 1.81, "HSE06": 1.91, "PBEsol": 1.63}, "initial-state_part_in_r²SCAN_eV": 2.3, "final-state_part_in_r²SCAN_eV": -0.49}], "in_r²SCAN": {"bader_charge_without_and_with_the_hole_e": [-1.26, -1.22], "species'_gain_of_bader_electrons_with_the_hole": 0.13, "correction_for_the_hole's_images_already_included_eV": 3.11}}, {"line": "N 1s", "atom": "N5", "which_is": "N in C11H24N3Zr, bonded to 2 C and Zr", "atoms_like_it_with_itself": 1, "bond_lengths_ang": {"C": [1.45, 1.45], "Zr": [2.09]}, "height_over_the_clean_face's_outermost_heavy_atom_ang": 3.4, "binding_energy_eV": {"r²SCAN": 403.38, "HSE06": 403.44, "PBEsol": 403.52}, "shifts": [{"from": "free ZrCp(NMe2)3's N bonded to 2 C and Zr (the mean of 3 such atoms, at 402.79 eV in r²SCAN, which lie from 402.59 to 402.92)", "eV": {"r²SCAN": 0.58, "HSE06": 0.63, "PBEsol": 0.53}, "initial-state_part_in_r²SCAN_eV": 1.46, "final-state_part_in_r²SCAN_eV": -0.88}], "in_r²SCAN": {"bader_charge_without_and_with_the_hole_e": [-1.26, -1.2], "species'_gain_of_bader_electrons_with_the_hole": 0.16, "correction_for_the_hole's_images_already_included_eV": 3.35}}, {"line": "C 1s", "atom": "C6", "which_is": "C in C11H24N3Zr, bonded to 3 H and N", "atoms_like_it_with_itself": 6, "bond_lengths_ang": {"H": [1.09, 1.09, 1.1], "N": [1.48]}, "height_over_the_clean_face's_outermost_heavy_atom_ang": 1.8, "binding_energy_eV": {"r²SCAN": 291.15, "HSE06": 291.22, "PBEsol": 291.03}, "shifts": [{"from": "free ZrCp(NMe2)3's C bonded to 3 H and N", "eV": {"r²SCAN": 0.34, "HSE06": 0.42, "PBEsol": 0.23}, "initial-state_part_in_r²SCAN_eV": 1.15, "final-state_part_in_r²SCAN_eV": -0.81}], "in_r²SCAN": {"bader_charge_without_and_with_the_hole_e": [0.37, -0.79], "species'_gain_of_bader_electrons_with_the_hole": 0.1, "range_of_the_like_atoms'_initial-state_shifts_from_this_one_eV": [-0.11, 0.23], "correction_for_the_hole's_images_already_included_eV": 3.18}}, {"line": "O 1s", "atom": "O7", "which_is": "surface O bonded to H and Ga, and to Zr of the species", "atoms_like_it_with_itself": 1, "bond_lengths_ang": {"H": [0.97], "Ga": [2.03], "species Zr": [2.12]}, "hydrogen_bonds": ["donated to O, 1.98 Å from the H"], "height_over_the_clean_face's_outermost_heavy_atom_ang": -0.5, "binding_energy_eV": {"r²SCAN": 536.57, "HSE06": 536.59, "PBEsol": 536.51}, "shifts": [{"from": "the substrate's own line", "eV": {"r²SCAN": 2.02, "HSE06": 2.06, "PBEsol": 1.86}, "initial-state_part_in_r²SCAN_eV": 1.14, "final-state_part_in_r²SCAN_eV": 0.88}], "in_r²SCAN": {"bader_charge_without_and_with_the_hole_e": [-1.31, -0.87], "correction_for_the_hole's_images_already_included_eV": 3.03}}, {"line": "Ga 2p3/2", "atom": "Ga8", "which_is": "surface Ga bonded to 4 O, and to N of the species", "atoms_like_it_with_itself": 1, "bond_lengths_ang": {"O": [1.86, 1.9, 1.95, 2.03], "species N": [2.03]}, "height_over_the_clean_face's_outermost_heavy_atom_ang": -0.7, "binding_energy_eV": {"r²SCAN": 1122.15, "HSE06": 1122.3, "PBEsol": 1121.91}, "shifts": [{"from": "the substrate's own line", "eV": {"r²SCAN": 0.43, "HSE06": 0.46, "PBEsol": 0.42}, "initial-state_part_in_r²SCAN_eV": 0.22, "final-state_part_in_r²SCAN_eV": 0.21}], "in_r²SCAN": {"bader_charge_without_and_with_the_hole_e": [1.89, 2.26], "correction_for_the_hole's_images_already_included_eV": 2.99}}, {"line": "O 1s", "atom": "O9", "which_is": "surface O bonded to Ga and In", "atoms_like_it_with_itself": 1, "bond_lengths_ang": {"Ga": [1.8], "In": [2.07]}, "hydrogen_bonds": ["accepted from N, 1.59 Å from the H"], "height_over_the_clean_face's_outermost_heavy_atom_ang": -1.2, "binding_energy_eV": {"r²SCAN": 534.5, "HSE06": 534.47, "PBEsol": 534.6}, "shifts": [{"from": "the substrate's own line", "eV": {"r²SCAN": -0.05, "HSE06": -0.06, "PBEsol": -0.04}, "initial-state_part_in_r²SCAN_eV": -0.29, "final-state_part_in_r²SCAN_eV": 0.24}], "in_r²SCAN": {"bader_charge_without_and_with_the_hole_e": [-1.27, -0.77], "correction_for_the_hole's_images_already_included_eV": 2.9}}], "agreement_of_the_functionals": {"shifts_whose_sign_they_agree_on": 7, "shifts_whose_sign_they_disagree_on": 0, "other_shifts_within_0.1_eV_of_zero_in_one_or_more": 2, "their_mean_span": "0.14 eV, or 18% of the shifts' mean size"}, "clean_face's_top_atoms'_binding_energies_in_r²SCAN_eV": ["O bonded to H, Ga and In, 2.7 Å deep: 535.99", "O bonded to H, Ga and In, 0.3 Å deep: 537.20", "Ga bonded to 4 O, 2.0 Å deep: 1121.90", "Ga bonded to 4 O, 2.5 Å deep: 1122.23", "O bonded to H and Ga, 0.0 Å deep: 536.09", "O bonded to H and Ga, 0.4 Å deep: 536.46", "O bonded to H and 2 Zn, 1.8 Å deep: 536.45", "O bonded to H, In and Zn, 0.5 Å deep: 535.83", "Ga bonded to 5 O, 1.8 Å deep: 1122.26"], "structure": {"about": "In Å, with z along the outward normal. The atoms with lines are numbered, and the rest of the species and the slab's nearest atoms follow.", "cell_ang": [[10.829, 0.0, 0.0], [0.318, 10.751, 0.0], [0.0, 0.0, 27.0]], "atoms": ["Zr1 0.00 0.00 0.00", "N2 2.04 1.10 -0.17", "C3 -2.47 0.41 -0.32", "N4 -0.73 -2.14 -0.60", "N5 0.42 -0.74 1.91", "C6 -1.67 -2.83 0.30", "O7 0.74 -0.10 -1.98", "Ga8 2.38 1.08 -2.17", "O9 -2.34 -1.94 -2.69", "H -1.31 -1.98 -1.47", "C -1.79 1.39 -1.09", "C -1.09 2.24 -0.20", "C -1.34 1.79 1.12", "C -2.19 0.66 1.04", "H -1.78 1.44 -2.17", "H -0.52 3.10 -0.51", "H -0.94 2.24 2.02", "H -2.56 0.08 1.88", "H -3.09 -0.37 -0.74", "C 3.09 0.24 0.42", "C 2.21 2.44 0.41", "H 3.01 -0.77 0.01", "H 4.08 0.63 0.15", "H 2.99 0.19 1.50", "H 1.55 3.16 -0.09", "H 3.25 2.78 0.28", "H 1.99 2.44 1.48", "C 0.35 -3.08 -0.98", "H 0.63 -3.69 -0.12", "H 0.03 -3.74 -1.78", "H 1.23 -2.54 -1.34", "H -2.00 -3.77 -0.14", "H -1.21 -3.02 1.27", "H -2.55 -2.20 0.46", "C -0.05 -0.43 3.24", "C 1.31 -1.88 1.99", "H 0.79 -0.22 3.92", "H -0.59 -1.28 3.68", "H -0.71 0.43 3.25", "H 2.17 -1.68 2.64", "H 0.80 -2.76 2.39", "H 1.72 -2.15 1.01", "H 0.44 -0.64 -2.73", "Ga -1.42 -1.94 -4.24", "O 2.04 2.78 -2.86", "O 3.05 -0.23 -3.38", "O 4.28 1.50 -2.05", "In -4.29 -2.57 -2.93", "O -0.48 4.47 -2.13", "H -0.86 5.33 -2.34", "H -5.90 -1.22 -1.17", "H 8.14 3.67 -2.45", "O -5.20 -1.01 -1.78", "H 3.19 4.89 -0.96", "O 7.64 3.54 -3.26", "O 0.51 -2.16 -4.00", "Zn 4.07 3.26 -2.67", "O 1.65 5.56 -3.98", "Ga 4.97 0.16 -3.24", "O 3.89 4.95 -1.61", "H 6.60 2.10 -3.69", "Ga 2.34 -1.78 -4.03", "O -1.62 -3.54 -5.15", "O -1.83 -0.58 -5.39", "O -4.55 -4.46 -1.97", "Ga 0.81 4.04 -3.36"]}, "run_times": ["the ground state of a slab in VASP, in PBEsol and then r²SCAN and then HSE06, with its answer to a field (143 atoms): 2,183 s on 16 vCPUs (AMD EPYC).", "a core hole of a slab in VASP, in PBEsol and then r²SCAN and then HSE06, 9 runs (143 atoms): 1,108 to 2,252 s each on 16 vCPUs (AMD EPYC, Intel Xeon)."]}